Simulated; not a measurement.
{"formula": "YZrIn2", "space_group": "Pmmm", "property": "a calculation that gave no result", "of": {"calculation": "magnetocrystalline anisotropy", "settings": {"functional": "r2SCAN", "self-consistent": false}}, "method": {"name": "magnetocrystalline anisotropy, for the crystal as relaxed in r²SCAN", "program": "dft"}, "notes": ["The remaining notes are on the crystal's structure and ground state.", "r²SCAN can give a metal moments that are too large, or that the real one lacks, and can choose the wrong order."], "caution": "The crystal's structure or ground state is in some doubt; see the notes after the results.", "structure": {"cell": {"a": 3.265, "b": 4.415, "c": 6.668}, "sites": [["Y", "1a", 0, 0, 0], ["Zr", "1c", 0, 0, 0.5], ["In", "2t", 0.5, 0.5, 0.2671]], "relaxed_in": "r²SCAN", "starting_structure": "a calculated one from the Alexandria database"}, "ground_state": {"method": "r²SCAN", "program": "dft", "energy_above_hull_meV_per_atom": 43, "magnetic_order": "antiferromagnetic", "kind_of_order_is_decided_in_this_method": false}, "notes_on_the_results": {"notes": ["The anisotropy is not settled, since the spins' response to spin–orbit coupling could not be solved.", "The remaining notes are on the crystal's structure and ground state.", "The magnetic order is undecided, since the lowest states are too close to rank with confidence."]}, "run_times": {"this_calculation": ["r²SCAN single point with force-theorem magnetic anisotropy, stopped by an error (8 atoms, 216 k-points, spin-polarised): 39 s on 16 vCPUs (Intel Xeon)."]}}